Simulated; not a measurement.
{"formula": "Cd2ZnSe3", "space_group": "Imm2", "property": "refractive index and optical absorption", "method": {"name": "r²SCAN+rVV10 by independent particles, moved to HSE06's gap, without excitons, local fields, phonons or spin–orbit coupling", "program": "dft", "known_error": "In our tests on 54 crystals with direct gaps over 1.2 eV, it missed the refractive index measured below the gap by 3% on average, while Abbe numbers were about a quarter too high, and absorption near the edge was often only half the measured."}, "notes": ["The onsets share the error of HSE06's gap. In our tests on 150 semiconductors to which it gave 1 to 4 eV, HSE06 missed the measured gap by 0.3 eV on average, and was up to about 1 eV too narrow in ionic ones.", "The remaining notes are on the crystal's structure and ground state.", "The gap in r²SCAN+rVV10 is typically 20 to 30% too narrow, by our tests."], "caution": "Some of these results are doubtful; see the notes after them.", "structure": {"cell": {"a": 4.181, "b": 12.612, "c": 5.973}, "sites": [["Cd", "4d", 0, 0.3367, 0], ["Zn", "2a", 0, 0, 0.0014], ["Se", "2b", 0, 0.5, 0.7235], ["Se", "4d", 0, 0.1586, 0.7676]], "relaxed_in": "r²SCAN+rVV10", "starting_structure": "a calculated one from the Alexandria database"}, "values": {"refractive_index_at_long_wavelengths": 2.49, "electronic_permittivity": 6.2, "refractive_index_at_589_nm": 2.73, "refractive_index_at_589_nm_by_polarisation": {"along a": 2.71, "along b": 2.74, "along c": 2.75}, "birefringence_at_long_wavelengths": 0.013, "birefringence_at_589_nm": 0.044, "abbe_number": null, "onset_of_direct_absorption_at_1_per_μm_eV": 1.77, "onset_above_band_gap_eV": 0.06, "onset_of_direct_absorption_at_10_per_μm_eV": 3.1, "direct_absorption_at_589_nm_per_μm": 4.3, "efficiency_of_an_ideal_solar_cell_0.5_μm_thick_by_direct_absorption_percent": 26.4}, "ground_state": {"method": "r²SCAN+rVV10", "program": "dft", "energy_above_hull_meV_per_atom": 8, "magnetic_order": "none"}, "notes_on_the_results": {"notes": ["Every transition is moved up by 0.53 eV, which makes the least direct gap 1.71 eV, as in HSE06. That is also its band gap.", "The transition across r²SCAN+rVV10's least direct gap, at Γ, is allowed: its Kane energy 2|p|²/m is 3.5 eV, as a mean over polarisations (10 along a, 0.00 along b and 0.00 along c). Another strong transition lies only 0.06 eV higher, and isn't counted.", "Some polarisation reaches 1 per μm at 1.74 eV, and at 1.82 eV all of them do, a spread of 0.08 eV. By axis, it is first reached at 1.74 eV along a, 1.78 eV along b and 1.82 eV along c.", "Up to 9 eV, the mean ε₂, smoothed, has peaks of 6.4 at 4.3 eV, 12 at 6.2 eV and 7.6 at 7.7 eV.", "Light of 589 nm lies above the direct gap, so the index there is the real part of a complex one, which we haven't tested and which can change fast with the wavelength. The mean index doesn't rise from 656 nm to 486, where it is 2.76 and 2.73, so it has no Abbe number.", "Sunlight (AM1.5G) offers 22.2 mA/cm² above the band gap of 1.71 eV, of which a film 500 nm thick on a mirror, with no reflection at its front, absorbs 20.3. With only the radiative loss of a perfect absorber with that gap, a film's efficiency would be 26.4%.", "Spin–orbit coupling, which is left out, narrows the band gap by 0.10 eV, and may move the onsets by as much."]}, "run_times": {"this_property": ["HSE06 single point (6 atoms, 135 k-points): 27 s on 16 vCPUs (AMD EPYC).", "r²SCAN+rVV10 single point with independent-particle optics, 2 runs (6 atoms, 120 k-points): 28 s (1 k-point for the optics, 10 empty bands) and 4.8 min (29 empty bands) on 4 vCPUs (Intel Xeon).", "Together these used 28 vCPU-minutes."]}}